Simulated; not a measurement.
{"material": "amorphous SiO₂/largely crystalline HfO₂ with an oxide layer of 75% Zr and 25% Ti", "family": "dipole layers between amorphous silica and largely crystalline hafnia", "design": {"dopant": "Zr", "codopant": "Ti", "share": 25}, "added_cations_1e14_per_cm2": {"Ti": 1.81, "Zr": 5.44}, "method": "Learned potentials made this structure. NEP89 quenched the two films, and PET-MAD relaxed them, and then, with every mass set to 25 u, melted the middle of the stack at 5000 K, held it at 3200 K for 4.5 ps, cooled it to 1400 K in 9 ps and then to 100 K, and relaxed it. r²SCAN at 500 eV (PAW, Γ point, dipole correction) then relaxed it for up to 12 steps, towards 0.12 eV/Å. Atoms tagged 0 stayed where the potentials put them, and those tagged 2 moved as one body. The undoped stacks' and crystalline oxides' values were calculated beforehand in the DFT code, with the same PAW files. A threshold shift is the vacuum step of a blank, which is the same stack with a layer of HfO₂, less this stack's.", "check_against_measurements": "This method missed its check: for six elements, differences between mean shifts were 0.32 V off, where 0.25 was allowed and predicting no change gives 0.44. That supports a large change's direction, and not its size. The other quantities are unchecked. Measured with Ti alone, in other stacks: about +0.25 V for 1 nm of its oxide (Maeng et al., Applied Physics Letters 96, 082905, 2010). No measured shift was compared for Zr.", "limits": "There is no silicon channel, gate metal or fixed charge, and the layer was put at the interface by hand. The potentials have no explicit long-range electrostatics. PET-MAD's energies favour large dipoles more than r²SCAN's do, so it probably exaggerates differences between layers. The slab's free faces can set its gap. The melt's height is fixed by an assumed volume for each oxide, which the added thickness mostly repeats.", "note": "This is one small glass. Its step scatters from glass to glass by 0.6 to 1.2 V, depending on the layer, so only the mean of many is a prediction. A state's shares are as the DFT code divides it among the atoms, and another division would give other shares.", "zero_of_the_shifts": "The blank only adds HfO₂ to HfO₂, which should shift nothing, yet its vacuum step lies 0.26 ± 0.05 V from that of the stack with no layer, for an unknown cause. So the zero of these shifts is unsure by about that much, and those from the blank were mostly more negative than the measured ones. This layer's mean shift is negative from the blank and positive from the stack with no layer, so the calculation doesn't show which way it moves a threshold.", "threshold_shift_of_all_cells_V": {"mean": -0.047, "standard_error": 0.061, "cells": 127, "mean_from_the_stack_with_no_layer": 0.218}, "r2SCAN": {"vacuum_step_hafnia_less_silica_eV": -1.271, "slab_gap_eV": 3.625, "highest_filled_state_shares": {"O": 0.94, "Si": 0.0, "Hf": 0.06, "Zr": 0.0, "Ti": 0.0}, "lowest_empty_state_shares": {"O": 0.21, "Si": 0.0, "Hf": 0.01, "Zr": 0.08, "Ti": 0.7}, "threshold_shift_V": -0.728, "largest_force_left_eV_per_angstrom": 0.112, "dopants": {"Ti": {"effective_coordination_number": 4.82, "oxygen_bond_angstrom": 1.9, "share_of_its_oxygens_on_Si": 0.2, "share_of_its_oxygens_on_Hf": 0.5}, "Zr": {"effective_coordination_number": 5.38, "oxygen_bond_angstrom": 2.081, "share_of_its_oxygens_on_Si": 0.41, "share_of_its_oxygens_on_Hf": 0.52}}, "Si_O_Si_bridges": 43, "oxygens_on_one_Si": 11, "O_O_bonds": 0}, "HSE06_on_that_structure": {"vacuum_step_hafnia_less_silica_eV": -1.384, "slab_gap_eV": 4.891}, "structure_from_the_learned_potentials": {"cell_angstrom": [10.5, 10.5, 29.0], "elements": "O O O O Si O O Si O O O Si O O Si O O Si O O O O O O O O O O Si O Si O Si O O Si O Si O O O O Si O Si O O Si O O Si Si Si O O Si O O O O O Si Si O Si Si O Si Si Si O O O O O O O O O O O Hf Hf O Hf Hf O O O O O O O O O O O O O Hf O Hf O Hf O O O Hf O O O O Hf O O O O O Hf O Hf O Hf Hf Hf Hf Hf Hf Hf Hf O O O Hf Hf O O Hf O O O Hf O Hf O O O O O O O O Zr O O Ti O Ti Zr Zr Zr O O O O Zr O Zr", "tags": "101111010100111100110011010010011000100010010101010101110000000101001001112111112221212111222121222222121211122211112212112111112122122222221112111111111111111111111111", "positions_angstrom": [[1.341, 2.05, 9.782], [8.316, 8.392, 5.411], [5.509, 6.887, 14.03], [2.489, 0.688, 11.657], [2.299, 2.199, 11.107], [9.601, 5.147, 12.657], [6.318, 6.711, 5.232], [3.777, 0.421, 14.616], [1.421, 1.264, 5.486], [6.79, 1.247, 9.78], [6.534, 1.057, 5.911], [5.37, 5.598, 5.924], [5.009, 9.51, 10.35], [3.959, 5.058, 9.593], [9.824, 8.941, 13.103], [7.224, 2.687, 11.861], [9.181, 1.003, 5.552], [1.27, 0.757, 8.783], [10.412, 8.454, 14.507], [6.109, 3.707, 9.758], [0.269, 9.429, 5.687], [5.67, 9.144, 5.719], [9.253, 7.736, 12.204], [3.687, 7.493, 9.199], [2.613, 5.385, 7.527], [7.239, 6.193, 11.758], [7.86, 4.992, 8.089], [8.038, 2.604, 7.269], [5.927, 5.969, 12.685], [3.978, 0.631, 5.687], [2.709, 4.539, 6.143], [9.352, 6.051, 10.151], [4.157, 8.139, 10.639], [3.137, 3.019, 6.44], [5.168, 0.045, 7.984], [8.206, 8.943, 8.311], [1.243, 9.928, 9.703], [0.126, 0.5, 6.07], [1.202, 4.577, 5.551], [2.591, 0.856, 7.856], [2.236, 0.899, 14.941], [9.595, 8.329, 7.733], [6.825, 8.054, 5.994], [4.751, 7.106, 11.77], [2.78, 1.459, 6.355], [5.041, 4.603, 12.041], [8.992, 4.563, 5.749], [8.859, 6.246, 11.726], [10.44, 6.802, 5.758], [3.797, 2.737, 10.767], [10.389, 5.257, 6.232], [1.74, 9.814, 11.262], [3.793, 6.082, 8.368], [0.49, 9.628, 12.221], [8.784, 3.483, 9.785], [4.733, 4.032, 10.511], [3.939, 5.173, 5.255], [8.042, 10.459, 7.746], [7.034, 8.044, 7.623], [0.086, 0.824, 7.682], [4.993, 6.322, 7.325], [9.786, 8.22, 6.117], [7.77, 4.099, 6.739], [7.44, 9.251, 9.707], [9.235, 4.966, 8.958], [6.113, 10.304, 9.407], [6.305, 4.276, 6.08], [5.329, 0.082, 6.362], [7.348, 2.751, 10.255], [7.97, 1.132, 6.634], [10.423, 5.112, 7.866], [2.76, 8.557, 11.432], [3.895, 6.015, 15.617], [9.931, 3.378, 20.149], [5.805, 7.067, 23.713], [9.894, 7.124, 20.048], [4.599, 3.575, 20.132], [7.133, 3.784, 19.755], [5.027, 0.102, 20.023], [4.839, 1.96, 18.11], [8.568, 1.815, 21.951], [1.848, 8.812, 23.34], [4.434, 0.064, 22.24], [2.237, 1.968, 17.769], [9.681, 3.566, 22.24], [5.808, 5.386, 19.636], [5.846, 5.31, 21.757], [1.845, 9.492, 17.575], [6.575, 4.845, 13.885], [4.949, 4.894, 17.868], [8.247, 7.062, 23.766], [2.995, 0.063, 23.764], [3.318, 5.314, 21.952], [10.109, 1.985, 17.906], [0.554, 7.065, 23.712], [7.38, 3.469, 16.927], [5.805, 3.563, 23.715], [0.597, 8.812, 21.755], [2.995, 3.563, 23.768], [1.847, 5.313, 23.34], [8.246, 0.063, 23.764], [7.1, 8.812, 23.341], [1.584, 3.166, 12.172], [1.848, 1.811, 23.34], [1.868, 7.131, 19.575], [0.596, 5.314, 21.753], [10.009, 0.108, 19.913], [0.936, 8.856, 19.533], [4.708, 7.024, 20.162], [3.318, 1.814, 21.951], [8.57, 8.812, 21.951], [8.567, 5.314, 21.95], [8.636, 7.09, 18.137], [7.64, 1.434, 18.819], [4.539, 1.451, 13.621], [10.005, 8.736, 17.941], [8.246, 3.565, 23.767], [5.846, 1.805, 21.758], [5.842, 5.365, 15.824], [0.595, 1.804, 21.756], [3.379, 3.594, 18.427], [7.724, 0.447, 16.367], [7.098, 1.811, 23.342], [5.882, 8.639, 19.568], [3.544, 0.009, 18.086], [0.78, 5.474, 19.602], [0.891, 1.815, 19.64], [8.659, 3.429, 18.486], [4.432, 3.564, 22.244], [6.006, 1.971, 19.758], [2.995, 7.063, 23.765], [5.846, 8.811, 21.757], [1.961, 3.574, 19.883], [9.684, 0.064, 22.238], [7.098, 5.313, 23.342], [3.318, 8.813, 21.95], [0.555, 3.565, 23.709], [4.433, 7.065, 22.241], [5.805, 0.064, 23.713], [0.554, 0.064, 23.712], [5.205, 3.379, 15.43], [8.928, 0.026, 17.984], [7.162, 6.82, 19.496], [9.684, 7.064, 22.238], [7.6, 9.091, 18.562], [2.067, 5.032, 17.879], [1.155, 3.874, 15.505], [7.298, 6.421, 16.777], [10.006, 2.207, 14.506], [1.839, 5.799, 13.818], [4.639, 8.909, 18.105], [0.214, 6.862, 16.604], [0.619, 4.21, 13.506], [4.477, 0.464, 16.118], [3.819, 9.4, 14.019], [0.675, 8.61, 16.182], [8.737, 10.104, 13.469], [8.757, 0.85, 14.767], [3.536, 7.462, 13.98], [6.209, 1.918, 16.392], [1.868, 5.812, 16.014], [2.262, 7.88, 15.537], [9.582, 5.224, 18.333], [2.171, 0.136, 19.77], [10.176, 0.088, 16.114], [0.904, 1.824, 16.032], [7.212, 1.866, 14.49], [5.921, 2.91, 13.376]]}, "structure_after_r2SCAN": {"cell_angstrom": [10.5, 10.5, 29.0], "elements": "O O O O Si O O Si O O O Si O O Si O O Si O O O O O O O O O O Si O Si O Si O O Si O Si O O O O Si O Si O O Si O O Si Si Si O O Si O O O O O Si Si O Si Si O Si Si Si O O O O O O O O O O O Hf Hf O Hf Hf O O O O O O O O O O O O O Hf O Hf O Hf O O O Hf O O O O Hf O O O O O Hf O Hf O Hf Hf Hf Hf Hf Hf Hf Hf O O O Hf Hf O O Hf O O O Hf O Hf O O O O O O O O Zr O O Ti O Ti Zr Zr Zr O O O O Zr O Zr", "tags": "101111010100111100110011010010011000100010010101010101110000000101001001112111112221212111222121222222121211122211112212112111112122122222221112111111111111111111111111", "positions_angstrom": [[1.362, 2.067, 9.75], [8.316, 8.392, 5.411], [5.664, 7.012, 13.866], [2.527, 0.732, 11.634], [2.363, 2.232, 11.039], [9.632, 5.295, 12.572], [6.318, 6.711, 5.232], [3.951, 0.553, 14.445], [1.421, 1.264, 5.486], [6.824, 1.264, 9.728], [6.534, 1.057, 5.911], [5.37, 5.598, 5.924], [5.02, 9.552, 10.319], [3.982, 5.083, 9.591], [9.785, 9.025, 13.023], [7.308, 2.726, 11.775], [9.181, 1.003, 5.552], [1.27, 0.757, 8.783], [10.112, 8.512, 14.5], [6.152, 3.709, 9.668], [0.269, 9.429, 5.687], [5.67, 9.144, 5.719], [9.234, 7.878, 12.044], [3.666, 7.518, 9.155], [2.613, 5.385, 7.527], [7.28, 6.266, 11.562], [7.86, 4.992, 8.089], [8.038, 2.604, 7.269], [6.027, 6.04, 12.557], [3.978, 0.631, 5.687], [2.709, 4.539, 6.143], [9.403, 6.118, 10.067], [4.179, 8.18, 10.561], [3.137, 3.019, 6.44], [5.168, 0.045, 7.984], [8.206, 8.943, 8.311], [1.239, 9.945, 9.738], [0.126, 0.5, 6.07], [1.202, 4.577, 5.551], [2.591, 0.856, 7.856], [2.406, 1.018, 14.749], [9.595, 8.329, 7.733], [6.825, 8.054, 5.994], [4.791, 7.141, 11.668], [2.78, 1.459, 6.355], [5.118, 4.657, 11.944], [8.992, 4.563, 5.749], [8.896, 6.361, 11.615], [10.44, 6.802, 5.758], [3.868, 2.728, 10.668], [10.389, 5.257, 6.232], [1.785, 9.846, 11.283], [3.793, 6.082, 8.368], [0.631, 9.595, 12.334], [8.843, 3.495, 9.747], [4.79, 4.033, 10.44], [3.939, 5.173, 5.255], [8.042, 10.459, 7.746], [7.034, 8.044, 7.623], [0.086, 0.824, 7.682], [4.993, 6.322, 7.325], [9.786, 8.22, 6.117], [7.77, 4.099, 6.739], [7.449, 9.26, 9.707], [9.235, 4.966, 8.958], [6.138, 10.325, 9.386], [6.305, 4.276, 6.08], [5.329, 0.082, 6.362], [7.395, 2.763, 10.183], [7.97, 1.132, 6.634], [10.423, 5.112, 7.866], [2.827, 8.594, 11.43], [3.985, 6.258, 15.414], [10.066, 3.594, 19.856], [5.958, 7.292, 23.429], [10.045, 7.358, 19.754], [4.742, 3.806, 19.857], [7.277, 3.989, 19.48], [5.152, 0.32, 19.741], [4.937, 2.189, 17.873], [8.72, 2.041, 21.667], [2.0, 9.038, 23.056], [4.586, 0.289, 21.956], [2.356, 2.164, 17.523], [9.834, 3.791, 21.956], [5.967, 5.617, 19.366], [5.998, 5.536, 21.473], [2.005, 9.654, 17.306], [6.716, 4.966, 13.735], [5.081, 5.114, 17.618], [8.399, 7.287, 23.482], [3.148, 0.289, 23.48], [3.471, 5.539, 21.668], [10.222, 2.198, 17.63], [0.707, 7.291, 23.428], [7.49, 3.793, 16.643], [5.958, 3.788, 23.431], [0.75, 9.037, 21.47], [3.148, 3.788, 23.483], [1.999, 5.538, 23.055], [8.399, 0.288, 23.48], [7.252, 9.038, 23.057], [1.693, 3.266, 12.057], [2.0, 2.037, 23.056], [2.018, 7.354, 19.34], [0.748, 5.539, 21.469], [10.111, 0.356, 19.642], [1.068, 9.058, 19.261], [4.858, 7.238, 19.88], [3.471, 2.04, 21.667], [8.722, 9.038, 21.666], [8.719, 5.54, 21.666], [8.781, 7.323, 17.868], [7.656, 1.695, 18.354], [4.668, 1.564, 13.414], [10.119, 8.989, 17.68], [8.399, 3.79, 23.483], [5.998, 2.031, 21.474], [5.985, 5.534, 15.654], [0.748, 2.03, 21.472], [3.504, 3.806, 18.16], [7.859, 0.57, 16.074], [7.251, 2.037, 23.058], [6.024, 8.854, 19.298], [3.685, 0.198, 17.847], [0.929, 5.699, 19.301], [1.019, 2.034, 19.368], [8.79, 3.668, 18.193], [4.585, 3.79, 21.96], [6.119, 2.213, 19.485], [3.148, 7.288, 23.481], [5.999, 9.037, 21.473], [2.109, 3.783, 19.625], [9.836, 0.29, 21.954], [7.251, 5.539, 23.058], [3.471, 9.039, 21.666], [0.708, 3.791, 23.425], [4.586, 7.291, 21.957], [5.958, 0.29, 23.429], [0.707, 0.289, 23.428], [5.286, 3.516, 15.273], [9.054, 0.25, 17.701], [7.319, 7.044, 19.236], [9.836, 7.29, 21.954], [7.734, 9.331, 18.318], [2.198, 5.239, 17.62], [1.278, 4.037, 15.333], [7.429, 6.644, 16.544], [10.163, 2.392, 14.252], [1.914, 5.884, 13.601], [4.782, 9.104, 17.836], [0.419, 7.066, 16.532], [0.67, 4.312, 13.345], [4.668, 0.654, 15.926], [4.063, 9.532, 13.876], [0.754, 8.796, 15.948], [8.794, 10.31, 13.193], [8.882, 1.044, 14.505], [3.698, 7.628, 13.723], [6.404, 2.101, 16.247], [1.984, 6.01, 15.734], [2.212, 8.081, 15.083], [9.69, 5.443, 18.072], [2.284, 0.342, 19.507], [10.322, 0.305, 15.844], [1.07, 1.994, 15.801], [7.374, 2.115, 14.353], [5.996, 3.048, 13.259]]}, "run_times": ["melt and quench of 2 cells with the learned potential PET-MAD, 64 runs (168 atoms): 2,771 to 4,837 s each on 4 vCPUs (AMD EPYC, Intel Xeon).", "r²SCAN relaxation, 128 runs (168 atoms): 106 to 725 s each on 16 vCPUs (AMD EPYC, Intel Xeon).", "HSE06 single point, 4 runs (168 atoms): 511 to 561 s each on 16 vCPUs (AMD EPYC)."]}